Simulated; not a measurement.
{"formula": "Sr2Pd3O8", "space_group": "R-3m", "property": "Seebeck coefficient against doping and temperature", "of": {"carriers": "electrons"}, "method": {"name": "Boltzmann equation at a constant relaxation time, on r²SCAN's bands with spin–orbit coupling", "program": "The DFT code and BoltzTraP2 26.3.1", "known_error": "In our tests on 18 doped crystals with gaps under 1 eV in r²SCAN, it missed 76 measured coefficients by 24 μV/K in the median, and nine in ten by under 100."}, "notes": ["BoltzTraP2 interpolated the bands from 134 k-points that symmetry leaves distinct, and misses further points near the edges by about 1 meV.", "Each mass is that of one parabolic band with as many electrons and the same conductivity or Seebeck coefficient. Those are of the electrons alone, and count the undoped crystal's own among them.", "The values without an axis are for grains of all orientations side by side.", "While one sign of carrier conducts, the coefficient depends on how the relaxation time changes with energy, and not on its length. The second set of values has scattering in proportion to the density of states, which in doped crystals missed measurements by more, nearly always falling short, and sometimes had the wrong sign.", "Doping only moves the Fermi level in the static crystal's bands, which is crude at 10²¹ per cm³. Phonon drag and polarons are left out, and whether the crystal can be so doped or so heated isn't calculated."], "caution": "Some of these results are doubtful; see the notes after them.", "structure": {"cell": {"a": 6.221, "c": 16.266}, "sites": [["Sr", "6c", 0, 0, 0.3543], ["Pd", "9d", 0.5, 0, 0.5], ["O", "6c", 0, 0, 0.1065], ["O", "18h", 0.1481, 0.8519, 0.2323]], "relaxed_in": "r²SCAN", "starting_structure": "a calculated one, made by putting other elements into a structure from the Materials Project or the Crystallography Open Database and relaxing it with the learned potential PET-OMat"}, "values": {"net_doping_per_cm3": [1e+18, 1e+19, 1e+20, 1e+21], "seebeck_coefficient_microvolt_per_K": {"300 K": [-721, -523, -324, -127], "600 K": [-684, -568, -371, -170], "900 K": [-146, -377, -392, -196]}, "seebeck_coefficient_with_scattering_by_density_of_states_microvolt_per_K": {"300 K": [-706, -507, -309, -114], "600 K": [-571, -556, -360, -161], "900 K": [41, -244, -386, -196]}, "seebeck_coefficient_by_axis_microvolt_per_K": {"a": {"300 K": [-720, -522, -324, -126], "600 K": [-703, -567, -369, -168], "900 K": [-219, -417, -395, -199]}, "c": {"300 K": [-722, -524, -325, -130], "600 K": [-655, -571, -374, -173], "900 K": [-57, -321, -388, -191]}}, "conductivity_over_relaxation_time_1e18_per_ohm_m_s": {"300 K": [0.013, 0.13, 1.3, 12], "600 K": [0.012, 0.11, 1.0, 9.7], "900 K": [0.1, 0.14, 0.86, 7.9]}, "conductivity_over_relaxation_time_by_axis_1e18_per_ohm_m_s": {"a": {"300 K": [0.012, 0.12, 1.2, 11], "600 K": [0.011, 0.096, 0.96, 8.8], "900 K": [0.084, 0.12, 0.78, 7.2]}, "c": {"300 K": [0.015, 0.15, 1.5, 14], "600 K": [0.014, 0.12, 1.2, 11], "900 K": [0.14, 0.17, 1.0, 9.3]}}, "undoped_seebeck_coefficient_microvolt_per_K": {"600 K": -122, "900 K": -109}, "undoped_seebeck_coefficient_with_scattering_by_density_of_states_microvolt_per_K": {"600 K": 237, "900 K": 76}, "undoped_seebeck_coefficient_by_axis_microvolt_per_K": {"a": {"600 K": -253, "900 K": -184}, "c": {"600 K": 29, "900 K": -19}}, "undoped_conductivity_over_relaxation_time_1e18_per_ohm_m_s": {"600 K": 0.0049, "900 K": 0.1}, "undoped_conductivity_over_relaxation_time_by_axis_1e18_per_ohm_m_s": {"a": {"600 K": 0.0039, "900 K": 0.082}, "c": {"600 K": 0.0069, "900 K": 0.14}}, "undoped_carriers_of_each_sign_per_cm3": {"600 K": 2.6e+17, "900 K": 6.7e+18}, "fermi_level_above_the_conduction_band_bottom_eV": {"300 K": [-0.16, -0.1, -0.04, 0.04], "600 K": [-0.37, -0.25, -0.13, 0.0], "900 K": [-0.44, -0.39, -0.23, -0.04]}, "conductivity_mass_in_electron_masses": {"300 K": [2.2, 2.2, 2.2, 2.3], "600 K": [2.7, 2.7, 2.7, 2.9], "900 K": [3.3, 3.3, 3.3, 3.6]}, "seebeck_mass_in_electron_masses": {"300 K": [5.8, 5.8, 5.7, 4.9], "600 K": [4.2, 4.2, 4.1, 3.7], "900 K": [3.4, 3.4, 3.4, 3.1]}, "highest_power_factor_over_relaxation_time_1e10_W_per_m_K2_s": {"300 K": 22, "600 K": 28, "900 K": 30}, "doping_at_that_power_factor_per_cm3": {"300 K": 5e+20, "600 K": 8e+20, "900 K": 1e+21}, "seebeck_coefficient_at_that_power_factor_microvolt_per_K": {"300 K": -179, "600 K": -190, "900 K": -196}, "gap_of_these_bands_eV": 0.82}, "ground_state": {"method": "r²SCAN", "program": "dft", "energy_above_hull_meV_per_atom": 20, "magnetic_order": "none"}, "notes_on_the_results": {"notes": ["The undoped crystal's own electrons and holes change the coefficient by 10 μV/K or more up to 10¹⁸ per cm³ at 600 K and up to 10¹⁹ at 900 K, and the second set's often at heavier doping and lower temperature too. Those values hang on the gap, and on giving electrons and holes the same relaxation time. r²SCAN usually makes a gap too narrow. HSE06 gives these bands a gap of 2.35 eV.", "The bands have a gap of 0.82 eV, against a gap of 0.81 eV without spin–orbit coupling.", "Within 0.3 eV of their bottom, the conduction bands have minima at a point near k = (0, 0.37, 0.04) (one valley). Here k is in the reciprocal axes of the conventional cell. Valleys with a barrier of under 15 meV between them count as one.", "The undoped values hang on the gap, and the coefficient above all on the assumption that electrons and holes have the same relaxation time. At 600 and 900 K the two sets disagree even in its sign, so the bands alone don't settle it. At 300 K the gap is too wide for the sums to give them.", "The highest power factor is sought among the dopings of 10¹⁷ to 10²¹ per cm³ that give the coefficient the carriers' own sign, and leave the Fermi level within 0.5 eV of the gap. At 900 K it is still rising at one of those limits.", "The remaining notes are on the crystal's structure and ground state.", "The crystal lies 20 meV per atom above another structure of this formula, one from Alexandria in space group C2/m.", "In our tests on compounds of Rh, Ir, Pd, Pt or Au with oxygen or a halogen, so narrow a gap in r²SCAN was typically 45 to 65% narrower than HSE06's, which may itself be too wide."]}, "run_times": {"this_property": ["r²SCAN+SOC single point with band energies, 2 runs (13 atoms, 100 k-points): 12 s (bands at 32 k-points) and 31 s (bands at 138 k-points) on 16 vCPUs (AMD EPYC).", "BoltzTraP2, band interpolation and Boltzmann transport (13 atoms, 10 bands, 134 irreducible k-points): 5 s on 4 vCPUs (AMD EPYC).", "BoltzTraP2, band interpolation and search for valleys (13 atoms, 10 bands, 134 irreducible k-points): 2 s on 4 vCPUs (AMD EPYC).", "Together these used 12 vCPU-minutes."]}}